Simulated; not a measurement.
{"formula": "Tl5MnCl8", "space_group": "Cmmm", "property": "refractive index and optical absorption", "method": {"name": "r²SCAN+U+rVV10 by independent particles, moved to HSE06's gap, without excitons, local fields, phonons or spin–orbit coupling", "program": "dft", "known_error": "Our tests don't cover a spectrum that fails its checks."}, "notes": ["HSE06 can hold up moments and open a false gap in a compound that is really a metal, as many with one d electron or a mixed valence are.", "The remaining notes are on the crystal's structure and ground state.", "In our tests on five chlorides and bromides, the gap in r²SCAN with a U was up to 1.5 eV too narrow.", "r²SCAN+U+rVV10 can choose the wrong magnetic order, or give one to a crystal that really has none."], "caution": "Some of these results are doubtful; see the notes after them.", "values": {"refractive_index_at_589_nm": null, "onset_of_direct_absorption_at_1_per_μm_eV": null}, "structure": {"cell": {"a": 8.818, "b": 12.488, "c": 8.838}, "sites": [["Tl", "2a", 0, 0, 0], ["Tl", "8m", 0.25, 0.25, 0.2523], ["Mn", "2d", 0, 0, 0.5], ["Cl", "4i", 0, 0.2523, 0], ["Cl", "4j", 0, 0.21, 0.5], ["Cl", "8o", 0.1879, 0, 0.3152]], "relaxed_in": "r²SCAN+U+rVV10 (U = 1.7 eV on Mn)", "starting_structure": "a calculated one, made by putting other elements into a structure from the Materials Project or the Crystallography Open Database and relaxing it with the learned potential PET-OMat"}, "ground_state": {"method": "r²SCAN+U+rVV10", "program": "dft", "energy_above_hull_meV_per_atom": 115, "magnetic_order": "antiferromagnetic", "kind_of_order_is_decided_in_this_method": false}, "notes_on_the_results": {"notes": ["The unshifted direct gap is under 0.15 eV. The dipoles grow as one over that gap, and a shift doesn't shrink them, so the absorption near the edge can be far too high. So none of the figures in these notes is given as a value.", "Optical spectrum by independent particles, in the DFT code with r²SCAN+U+rVV10, without excitons, local fields, phonons or spin–orbit coupling. Every transition is moved up by 0.80 eV, which makes the least direct gap 0.92 eV, as in HSE06. That is also its band gap.", "The transition across r²SCAN+U+rVV10's least direct gap is forbidden or nearly so: its Kane energy 2|p|²/m is under 0.01 eV. No transition at that point up to 3.0 eV higher has a mean Kane energy of 1 eV.", "Averaged over polarisations, absorption reaches 1 per μm (10⁴ cm⁻¹) at 1.39 eV, which is 0.47 eV above the band gap of 0.92 eV, and 10 per μm at 4.16 eV. At 589 nm (2.10 eV) it is 0.42 per μm. Direct absorption that is under 1 per μm, but can still matter in a thick piece, begins at the least direct gap of 0.92 eV.", "Some polarisation reaches 1 per μm at 1.28 eV, and each has done so by 1.96 eV. But they don't all reach it at once until 3.85 eV, so no spread is given. By axis, it is first reached at 1.68 eV along a, 1.28 eV along b and 1.95 eV along c.", "Up to 8 eV, the mean ε₂, smoothed by 0.1 eV, has peaks of 0.21 at 1.4 eV, 0.53 at 3.0 eV, 3.3 at 4.5 eV and 5.6 at 7.3 eV.", "With the ions held, the mean permittivity is 3.71 in the static limit, for a long-wave index of 1.93 and a birefringence of 0.119. At 589 nm the mean refractive index is 1.96 (1.97 along a, 1.87 along b and 2.04 along c), with a birefringence of 0.163. That photon's energy lies above the direct gap, so the index there is the real part of a complex one, and can change fast with the wavelength. The mean index rises by 0.0898 from 656 to 486 nm, for an Abbe number of 10.7, which doesn't count, since the crystal absorbs at or near those wavelengths.", "Sunlight (AM1.5G) offers 52.1 mA/cm² above the band gap of 0.92 eV, of which a film 500 nm thick on a mirror, with no reflection at its front, absorbs 22.4. With only the radiative loss of a perfect absorber with that gap, the film's efficiency would be 12.5%.", "The shift exceeds the gap that it corrects, so the strength of the absorption near the edge is uncertain. In a magnet one shift for all transitions is crude, and those within an ion's own shell, which colour many such crystals, are missing. With Tl, spin–orbit coupling could lower the edge by anything from almost nothing to about 1.2 eV, and no value from this spectrum is corrected for that. If p, d or f levels of Tl form a band edge, spin–orbit coupling mixes them, which can brighten a weak or forbidden transition, though not one that parity forbids, and can shrink the spread between polarisations.", "The remaining notes are on the crystal's structure and ground state.", "The magnetic order is undecided, since the lowest states are too close to rank with confidence.", "The ground state's band edges weren't searched for again with spin–orbit coupling, so its gap with that may be too wide."]}, "run_times": {"this_property": ["HSE06 single point with band energies, 3 runs (28 atoms, 9 k-points, spin-polarised): from 34 s (bands at 6 k-points) to 86 s (bands at 5 k-points) on 32 vCPUs, summing to 3.4 min.", "PBEsol+U single point, 2 runs (28 atoms, 4 k-points, spin-polarised): 11 to 17 s each on 4 vCPUs (Intel Xeon).", "PBEsol+U search for the lowest filling of the orbitals (28 atoms, 4 k-points, spin-polarised, light settings): 4.7 min on 4 vCPUs (Intel Xeon).", "r²SCAN+U+rVV10 single point with independent-particle optics (28 atoms, 96 k-points, 48-point k-mesh for the optics, 311 bands, k·p interpolation between the k-points, spin-polarised): 3.8 min on 16 vCPUs (Intel Xeon).", "r²SCAN+U+rVV10 single point with independent-particle optics (28 atoms, 96 k-points, 1 k-point for the optics, 48 empty bands, spin-polarised): 2.2 min on 16 vCPUs (Intel Xeon).", "Together these used 3.7 vCPU-hours."]}}